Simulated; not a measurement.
{"material": "amorphous SiO₂/largely crystalline HfO₂ with an oxide layer of 75% W and 25% Lu", "family": "dipole layers between amorphous silica and largely crystalline hafnia", "design": {"dopant": "Lu", "codopant": "W", "share": 75}, "added_cations_1e14_per_cm2": {"Lu": 1.81, "W": 5.44}, "method": "Learned potentials made this structure. NEP89 quenched the two films, and PET-MAD relaxed them, and then, with every mass set to 25 u, melted the middle of the stack at 5000 K, held it at 3200 K for 4.5 ps, cooled it to 1400 K in 9 ps and then to 100 K, and relaxed it. r²SCAN at 500 eV (PAW, Γ point, dipole correction) then relaxed it for up to 12 steps, towards 0.12 eV/Å. Atoms tagged 0 stayed where the potentials put them, and those tagged 2 moved as one body. The undoped stacks' and crystalline oxides' values were calculated beforehand in the DFT code, with the same PAW files. A threshold shift is the vacuum step of a blank, which is the same stack with a layer of HfO₂, less this stack's.", "check_against_measurements": "This method missed its check: for six elements, differences between mean shifts were 0.32 V off, where 0.25 was allowed and predicting no change gives 0.44. That supports a large change's direction, and not its size. The other quantities are unchecked. No measured shift was compared for Lu. No measured shift was compared for W.", "limits": "There is no silicon channel, gate metal or fixed charge, and the layer was put at the interface by hand. The potentials have no explicit long-range electrostatics. PET-MAD's energies favour large dipoles more than r²SCAN's do, so it probably exaggerates differences between layers. The slab's free faces can set its gap. The melt's height is fixed by an assumed volume for each oxide, which the added thickness mostly repeats.", "note": "This is one small glass. Its step scatters from glass to glass by 0.6 to 1.2 V, depending on the layer, so only the mean of many is a prediction. A state's shares are as the DFT code divides it among the atoms, and another division would give other shares.", "zero_of_the_shifts": "The blank only adds HfO₂ to HfO₂, which should shift nothing, yet its vacuum step lies 0.26 ± 0.05 V from that of the stack with no layer, for an unknown cause. So the zero of these shifts is unsure by about that much, and those from the blank were mostly more negative than the measured ones. This layer's mean shift is negative from the blank and positive from the stack with no layer, so the calculation doesn't show which way it moves a threshold.", "threshold_shift_of_all_cells_V": {"mean": -0.038, "standard_error": 0.074, "cells": 126, "mean_from_the_stack_with_no_layer": 0.243}, "r2SCAN": {"vacuum_step_hafnia_less_silica_eV": -0.681, "slab_gap_eV": 2.841, "highest_filled_state_shares": {"Si": 0.0, "O": 0.95, "Hf": 0.05, "W": 0.0, "Lu": 0.0}, "lowest_empty_state_shares": {"Si": 0.01, "O": 0.4, "Hf": 0.03, "W": 0.56, "Lu": 0.01}, "threshold_shift_V": -0.847, "largest_force_left_eV_per_angstrom": 0.143, "dopants": {"Lu": {"effective_coordination_number": 5.38, "oxygen_bond_angstrom": 2.207, "share_of_its_oxygens_on_Si": 0.0, "share_of_its_oxygens_on_Hf": 0.73}, "W": {"effective_coordination_number": 4.57, "oxygen_bond_angstrom": 1.842, "share_of_its_oxygens_on_Si": 0.29, "share_of_its_oxygens_on_Hf": 0.46}}, "Si_O_Si_bridges": 44, "oxygens_on_one_Si": 8, "O_O_bonds": 0}, "structure_from_the_learned_potentials": {"cell_angstrom": [10.5, 10.5, 30.0], "elements": "Si O O O O O O O O O Si O Si O O Si Si Si O O O O Si O O O O O Si O O Si O O O Si Si O O O O O O O O Si O Si O O Si Si Si O Si Si Si Si O O Si O O Si O O O Si O O Si O O O Hf Hf Hf O O Hf Hf O O O O Hf O O O Hf O O Hf O O O Hf O O Hf Hf Hf O Hf O O O O Hf O Hf O O O Hf Hf O O O O Hf O Hf O Hf O O O O Hf O O O O O O O Hf O O O O Hf Hf O W O Lu W O O W O O Lu O O O O W O O O O W O O O O W O O O", "tags": "10111111100010110000100100100100111111000100100010111111100011001100011121121111111122221112121212122121122122222111212221212212122211211121122211111111111111111111111111111", "positions_angstrom": [[7.846, 3.494, 12.549], [1.604, 3.578, 8.48], [9.032, 1.808, 9.119], [0.454, 2.796, 10.656], [7.575, 5.104, 12.844], [8.276, 9.786, 9.816], [7.993, 0.363, 16.734], [5.184, 3.699, 11.361], [5.889, 9.14, 10.282], [5.848, 6.997, 8.843], [1.526, 3.075, 6.947], [8.261, 9.441, 5.216], [9.418, 2.377, 10.54], [1.726, 1.472, 6.882], [9.507, 6.426, 11.613], [1.225, 9.119, 11.867], [8.939, 3.014, 5.862], [4.393, 4.19, 6.889], [9.164, 0.213, 7.339], [5.529, 4.785, 5.831], [5.232, 1.163, 10.404], [5.599, 0.946, 6.045], [9.341, 0.075, 5.721], [2.535, 9.86, 12.457], [7.541, 5.536, 7.4], [2.897, 3.779, 6.284], [3.696, 5.078, 13.151], [0.413, 10.182, 5.46], [8.28, 0.438, 8.66], [1.369, 7.529, 12.159], [4.138, 5.215, 8.122], [7.196, 8.347, 5.848], [1.018, 5.409, 10.471], [7.478, 7.901, 12.049], [3.29, 9.938, 9.998], [3.509, 0.218, 13.405], [2.249, 9.011, 9.118], [6.735, 2.282, 12.496], [1.435, 9.415, 7.7], [3.192, 10.084, 5.811], [8.231, 4.339, 5.159], [9.172, 1.1, 11.499], [5.116, 2.912, 7.585], [6.744, 0.899, 8.374], [8.088, 7.25, 9.717], [7.1, 5.345, 5.841], [7.702, 2.66, 6.886], [7.386, 6.855, 8.344], [3.114, 7.615, 8.849], [7.171, 6.848, 5.16], [1.472, 3.891, 10.065], [4.307, 6.501, 9.1], [5.315, 2.12, 11.719], [8.486, 3.588, 11.043], [4.848, 10.254, 9.661], [8.297, 6.581, 12.655], [7.416, 8.547, 10.504], [1.708, 10.411, 6.443], [7.702, 8.119, 7.378], [9.097, 1.572, 5.07], [3.941, 4.7, 11.574], [2.797, 3.73, 10.941], [4.488, 10.1, 8.04], [6.295, 1.896, 7.183], [1.041, 9.077, 10.236], [7.328, 1.486, 19.174], [5.653, 8.899, 5.866], [4.717, 10.113, 6.431], [10.487, 3.394, 6.373], [4.197, 1.51, 12.725], [0.567, 6.173, 11.827], [4.148, 6.022, 10.654], [4.662, 5.919, 24.929], [0.986, 5.943, 21.328], [4.154, 6.592, 18.337], [6.1, 9.422, 23.403], [2.234, 0.766, 20.759], [3.04, 8.428, 18.982], [8.26, 8.539, 19.019], [6.086, 0.589, 20.569], [4.004, 10.196, 18.208], [6.121, 6.678, 18.891], [4.532, 4.437, 18.554], [6.163, 5.756, 21.359], [2.22, 5.921, 24.878], [0.85, 2.421, 23.397], [9.912, 9.42, 24.929], [4.986, 0.672, 23.111], [8.701, 6.357, 20.675], [6.65, 4.758, 17.7], [2.614, 9.789, 16.608], [10.234, 7.671, 23.115], [1.508, 8.065, 17.261], [4.987, 7.67, 23.116], [1.476, 7.482, 15.034], [10.236, 4.172, 23.113], [1.976, 7.565, 20.624], [2.22, 2.421, 24.871], [9.005, 6.885, 14.124], [8.766, 4.169, 24.506], [6.103, 2.42, 23.408], [4.986, 4.263, 20.57], [9.912, 5.92, 24.929], [7.202, 7.611, 20.343], [2.568, 6.444, 17.147], [4.986, 4.169, 23.115], [2.262, 0.668, 22.916], [0.642, 5.422, 13.302], [0.851, 5.922, 23.403], [2.22, 9.424, 24.876], [3.514, 4.168, 24.504], [7.471, 2.423, 24.885], [7.514, 4.166, 22.922], [2.311, 0.961, 18.761], [1.434, 4.096, 20.644], [8.264, 4.542, 20.948], [7.514, 0.676, 22.922], [5.378, 0.022, 16.369], [7.513, 7.67, 22.921], [4.661, 9.42, 24.927], [3.514, 0.669, 24.501], [1.364, 9.479, 21.146], [6.1, 5.919, 23.405], [4.644, 8.305, 17.115], [3.515, 7.669, 24.505], [7.47, 9.424, 24.876], [6.394, 9.281, 21.298], [2.264, 4.172, 22.917], [4.128, 0.192, 20.395], [8.765, 7.67, 24.505], [9.914, 2.419, 24.926], [10.234, 0.67, 23.111], [3.241, 3.05, 20.29], [10.125, 7.289, 16.634], [4.661, 2.418, 24.93], [9.932, 4.094, 19.996], [5.95, 10.095, 18.748], [3.06, 2.978, 18.054], [7.471, 5.922, 24.878], [0.726, 7.336, 19.021], [5.83, 2.51, 21.314], [2.263, 7.67, 22.921], [0.851, 9.421, 23.401], [8.766, 0.67, 24.506], [6.876, 4.089, 19.602], [0.154, 6.306, 14.915], [4.67, 9.737, 13.985], [8.635, 8.833, 17.07], [6.616, 1.156, 17.513], [7.002, 8.398, 15.576], [8.947, 2.69, 13.504], [4.428, 5.078, 14.977], [2.569, 0.803, 14.598], [3.448, 3.951, 15.967], [10.317, 5.474, 18.179], [10.491, 0.946, 14.787], [5.272, 5.761, 16.568], [0.18, 9.892, 16.862], [6.754, 2.862, 16.905], [5.285, 8.702, 15.445], [8.395, 5.388, 17.461], [7.998, 10.464, 13.821], [4.639, 7.155, 14.696], [0.936, 2.261, 21.302], [9.374, 0.785, 13.302], [4.657, 1.708, 18.005], [1.51, 2.148, 16.749], [10.48, 9.804, 12.681], [5.784, 4.15, 14.562], [1.338, 0.589, 16.0], [3.468, 6.084, 20.267], [0.315, 4.917, 15.962], [1.599, 4.241, 18.651]]}, "structure_after_r2SCAN": {"cell_angstrom": [10.5, 10.5, 30.0], "elements": "Si O O O O O O O O O Si O Si O O Si Si Si O O O O Si O O O O O Si O O Si O O O Si Si O O O O O O O O Si O Si O O Si Si Si O Si Si Si Si O O Si O O Si O O O Si O O Si O O O Hf Hf Hf O O Hf Hf O O O O Hf O O O Hf O O Hf O O O Hf O O Hf Hf Hf O Hf O O O O Hf O Hf O O O Hf Hf O O O O Hf O Hf O Hf O O O O Hf O O O O O O O Hf O O O O Hf Hf O W O Lu W O O W O O Lu O O O O W O O O O W O O O O W O O O", "tags": "10111111100010110000100100100100111111000100100010111111100011001100011121121111111122221112121212122121122122222111212221212212122211211121122211111111111111111111111111111", "positions_angstrom": [[7.855, 3.398, 12.549], [1.604, 3.578, 8.48], [9.054, 1.774, 9.151], [0.507, 2.762, 10.657], [7.577, 5.019, 12.777], [8.25, 9.784, 9.817], [8.002, 0.204, 16.589], [5.192, 3.666, 11.381], [5.871, 9.126, 10.286], [5.848, 6.997, 8.843], [1.526, 3.075, 6.947], [8.261, 9.441, 5.216], [9.488, 2.293, 10.581], [1.726, 1.472, 6.882], [9.503, 6.428, 11.572], [1.149, 9.066, 11.881], [8.939, 3.014, 5.862], [4.393, 4.19, 6.889], [9.164, 0.213, 7.339], [5.529, 4.785, 5.831], [5.177, 1.14, 10.412], [5.599, 0.946, 6.045], [9.341, 0.075, 5.721], [2.382, 9.952, 12.444], [7.541, 5.536, 7.4], [2.897, 3.779, 6.284], [3.588, 5.05, 13.046], [0.413, 10.182, 5.46], [8.28, 0.438, 8.66], [1.392, 7.476, 12.138], [4.138, 5.215, 8.122], [7.196, 8.347, 5.848], [1.022, 5.387, 10.44], [7.441, 7.836, 12.028], [3.265, 9.902, 9.997], [3.413, 0.214, 13.42], [2.216, 8.984, 9.131], [6.733, 2.197, 12.458], [1.435, 9.415, 7.7], [3.192, 10.084, 5.811], [8.231, 4.339, 5.159], [9.346, 1.02, 11.545], [5.116, 2.912, 7.585], [6.744, 0.899, 8.374], [8.095, 7.252, 9.704], [7.1, 5.345, 5.841], [7.702, 2.66, 6.886], [7.386, 6.855, 8.344], [3.1, 7.6, 8.836], [7.171, 6.848, 5.16], [1.476, 3.875, 10.052], [4.306, 6.506, 9.088], [5.282, 2.078, 11.74], [8.534, 3.487, 11.067], [4.82, 10.23, 9.67], [8.277, 6.51, 12.611], [7.401, 8.536, 10.506], [1.708, 10.411, 6.443], [7.702, 8.119, 7.378], [9.097, 1.572, 5.07], [3.945, 4.672, 11.503], [2.845, 3.695, 10.836], [4.488, 10.1, 8.04], [6.295, 1.896, 7.183], [1.003, 9.035, 10.236], [7.226, 1.286, 18.951], [5.653, 8.899, 5.866], [4.717, 10.113, 6.431], [10.487, 3.394, 6.373], [4.144, 1.503, 12.752], [0.556, 6.141, 11.795], [4.181, 6.013, 10.632], [4.653, 5.54, 24.645], [0.996, 5.573, 21.037], [4.251, 6.454, 18.126], [6.092, 9.044, 23.118], [2.116, 0.344, 20.414], [3.117, 8.163, 18.797], [8.313, 8.355, 18.908], [6.031, 0.272, 20.319], [3.972, 9.962, 17.935], [6.23, 6.464, 18.636], [4.538, 4.303, 18.273], [6.245, 5.389, 21.082], [2.211, 5.542, 24.594], [0.841, 2.043, 23.113], [9.903, 9.042, 24.644], [4.977, 0.293, 22.827], [8.74, 5.9, 20.137], [6.666, 4.533, 17.399], [2.619, 9.464, 16.367], [10.226, 7.293, 22.83], [1.518, 7.791, 17.07], [4.978, 7.292, 22.831], [1.404, 7.285, 14.931], [10.227, 3.793, 22.829], [2.054, 7.201, 20.404], [2.211, 2.043, 24.586], [8.951, 6.747, 14.095], [8.757, 3.791, 24.222], [6.094, 2.042, 23.123], [4.944, 3.97, 20.277], [9.903, 5.542, 24.644], [7.275, 7.3, 20.131], [2.723, 6.265, 16.888], [4.977, 3.791, 22.83], [2.253, 0.29, 22.631], [0.586, 5.29, 13.204], [0.842, 5.543, 23.118], [2.211, 9.046, 24.591], [3.505, 3.79, 24.219], [7.462, 2.045, 24.6], [7.505, 3.788, 22.638], [2.058, 0.395, 18.363], [1.368, 3.708, 20.388], [8.169, 4.13, 20.642], [7.505, 0.298, 22.638], [5.365, -0.104, 16.116], [7.504, 7.292, 22.637], [4.652, 9.042, 24.642], [3.505, 0.291, 24.216], [1.327, 9.086, 20.913], [6.091, 5.541, 23.12], [4.727, 8.149, 16.879], [3.506, 7.291, 24.22], [7.462, 9.046, 24.591], [6.306, 8.929, 21.015], [2.255, 3.794, 22.632], [4.045, -0.006, 20.093], [8.756, 7.292, 24.221], [9.905, 2.041, 24.642], [10.226, 0.292, 22.826], [3.205, 2.816, 19.943], [10.074, 7.065, 16.57], [4.652, 2.04, 24.645], [9.86, 3.616, 19.786], [5.917, 9.878, 18.482], [3.065, 2.993, 17.69], [7.462, 5.543, 24.593], [0.801, 7.058, 18.835], [5.831, 2.207, 21.043], [2.254, 7.292, 22.636], [0.842, 9.042, 23.117], [8.757, 0.292, 24.221], [6.81, 3.782, 19.265], [0.091, 6.089, 14.858], [4.575, 9.639, 13.82], [8.644, 8.658, 16.932], [6.564, 0.961, 17.271], [7.029, 8.319, 15.338], [8.93, 2.587, 13.534], [4.398, 5.01, 14.803], [2.552, 0.75, 14.7], [3.43, 3.826, 15.768], [10.153, 5.29, 18.211], [10.469, 0.715, 14.886], [5.326, 5.64, 16.341], [0.167, 9.638, 16.861], [6.642, 2.645, 16.613], [5.306, 8.583, 15.206], [8.417, 5.068, 17.11], [7.935, 10.425, 13.766], [4.694, 7.029, 14.452], [0.926, 1.846, 21.017], [9.385, 0.689, 13.375], [4.466, 1.506, 17.752], [1.414, 2.09, 16.675], [10.364, 9.617, 12.717], [5.711, 4.06, 14.318], [1.348, 0.408, 16.151], [3.618, 5.856, 20.082], [0.338, 4.721, 15.891], [1.55, 4.122, 18.458]]}, "run_times": ["melt and quench of 2 cells with the learned potential PET-MAD, 64 runs (173 atoms): 2,756 to 6,761 s each on 4 vCPUs (AMD EPYC, Intel Xeon).", "r²SCAN relaxation, 127 runs (173 atoms): 136 to 1,190 s each on 16 vCPUs (AMD EPYC, Intel Xeon).", "HSE06 single point, 4 runs (173 atoms): 491 to 932 s each on 16 vCPUs (AMD EPYC, Intel Xeon)."]}